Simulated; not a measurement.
{"material": "amorphous Si₀.₈Sc₀.₂O₁.₉ on GaN", "family": "amorphous insulators on GaN and silicon carbide", "design": {"channel": "GaN", "host": "Si", "guest": "Sc", "share": 0.2, "nitrogen": 0}, "what": "one cell of amorphous Si₀.₈Sc₀.₂O₁.₉", "formula": "Sc8O76Si32", "method": "Quenched from the melt with the learned potential PET-MAD, which also gave the vibrations, and relaxed with its cell in r²SCAN (our DFT code). The gap with vibrations is from one snapshot, so its difference from the gap at rest is noisy. A gap is at Γ. It passes over one filled level for every 20 anions, and up to as many empty ones that are spread over fewer than ten atoms. The optical permittivity is from r²SCAN in VASP.", "check_against_measurements": {"summary": "Barriers for holes were compared with 18 photoemission values from three groups, mostly of simple oxides on GaN. A change of insulator within one group's values was 0.63 eV off, against 1.03 eV for predicting no change, but among the metal oxides alone it was hardly better than predicting no change. Barriers for electrons failed the same check (1.6 eV off, no better than no change), and oxynitrides, the interface's own dipole and the other properties are unchecked.", "properties": {"barrier for holes": {"bar": "missed, with an error in a change of 0.63 eV, where 0.5 was allowed and predicting no change gives 1.03", "least_change_taken_as_resolved": "0.65 eV"}}, "failed": {"barrier for electrons": "an error in a change of 1.63 eV, against a bar of 0.50 and 1.60 for predicting no change"}}, "known_limit": "Against 12 measured cases on GaN and SiC, ten of this method's conduction edges were within about 0.8 eV, as often high as low. MgO's was about 3 eV too low, and that of an oxide of Al and Ti 1.5 eV too high. So a change in the barrier for electrons between insulators was no better than predicting none.", "caveats": ["By our own rule, a cell is partly crystallised if its cations' strongest Bragg peak is over half a perfect crystal's. Glassy ones have 0.15 to 0.4 of it, and some lie between.", "The hybrid's gaps of these glasses can miss those of real films by about 2 eV either way. Silica's is 9.9 eV against a measured 8.9 (Afanas'ev and Stesmans, 2000), and MgO's barriers on GaN are 2.3 eV for holes and 0.1 for electrons, against a measured 1.2 and 2.8 (Supardan and colleagues, 2019)."], "quench_ps": 13.8, "partly_crystallised": false, "density_g_cm3": 2.367, "optical_permittivity_zz": 2.335, "gap_ev": {"r2scan": 5.177, "hse06": 6.603, "dielectric_dependent_pbe0": 9.088, "dielectric_dependent_pbe0_with_vibrations": 8.959}, "cations": {"Sc": {"anions_around": 5.0, "median_bond_angstrom": 2.088}, "Si": {"anions_around": 4.0, "median_bond_angstrom": 1.624}}, "largest_force_left_ev_angstrom": 0.034, "structure_from_learned_potential": {"lattice_angstrom": [[12.025, 0.0, 0.0], [0.0, 12.025, 0.0], [0.0, 0.0, 12.025]], "sites_fractional": [["O", 0.4659, 0.5564, 0.7186], ["Si", 0.9934, 0.3146, 0.5941], ["O", 0.0039, 0.0431, 0.0649], ["Si", 0.1994, 0.304, 0.7084], ["Si", 0.291, 0.0215, 0.9172], ["O", 0.6296, 0.2883, 0.2202], ["O", 0.9061, 0.6234, 0.6166], ["Si", 0.5395, 0.196, 0.2509], ["Sc", 0.1777, 0.7881, 0.1515], ["O", 0.7313, 0.0543, 0.9874], ["O", 0.7971, 0.5377, 0.7827], ["O", 0.9471, 0.8341, 0.5883], ["O", 0.1524, 0.9015, 0.6149], ["O", 0.4954, 0.753, 0.9721], ["Si", 0.5994, 0.2127, 0.7057], ["O", 0.743, 0.6999, 0.271], ["O", 0.5338, 0.6537, 0.3249], ["Si", 0.7058, 0.1722, 0.9244], ["O", 0.9898, 0.873, 0.1943], ["O", 0.7703, 0.7724, 0.7007], ["O", 0.4643, 0.1668, 0.1416], ["Si", 0.322, 0.9139, 0.3549], ["O", 0.2601, 0.9921, 0.4463], ["Si", 0.6179, 0.7273, 0.0216], ["O", 0.1123, 0.378, 0.2618], ["O", 0.2011, 0.3807, 0.0491], ["Si", 0.7271, 0.3674, 0.2713], ["Sc", 0.0907, 0.5669, 0.6156], ["O", 0.2239, 0.3024, 0.8419], ["Si", 0.963, 0.9354, 0.3127], ["O", 0.9402, 0.6786, 0.3609], ["Sc", 0.2946, 0.5833, 0.7645], ["Si", 0.0684, 0.8419, 0.5306], ["O", 0.7955, 0.2623, 0.9531], ["O", 0.2033, 0.4411, 0.6738], ["Si", 0.6594, 0.8366, 0.74], ["O", 0.1412, 0.6775, 0.2693], ["O", 0.3503, 0.7097, 0.65], ["O", 0.3964, 0.9392, 0.631], ["O", 0.5307, 0.0379, 0.4882], ["Si", 0.0865, 0.1452, 0.0395], ["O", 0.3174, 0.3253, 0.2159], ["Si", 0.8469, 0.7464, 0.5977], ["O", 0.875, 0.2612, 0.5674], ["Si", 0.5154, 1.0, 0.6157], ["O", 0.5093, 0.1144, 0.6843], ["Si", 0.6386, 0.6174, 0.2479], ["Si", 0.8239, 0.7494, 0.3621], ["O", 0.2606, 0.9875, 0.7895], ["O", 0.3074, 0.7208, 0.0858], ["O", 0.5279, 0.6993, 0.5327], ["O", 0.6926, 0.1614, 0.7894], ["Si", 0.1924, 0.3185, 0.1683], ["Si", 0.4617, 0.193, 0.0092], ["O", 0.1059, 0.7119, 0.4985], ["O", 0.4012, 0.3124, 0.9794], ["O", 0.7738, 0.7345, 0.4864], ["O", 0.8444, 0.8827, 0.3479], ["O", 0.5839, 0.8597, 0.3802], ["Si", 0.7498, 0.5445, 0.9132], ["O", 0.0236, 0.2555, 0.0079], ["O", 0.5572, 0.7495, 0.7432], ["O", 0.3098, 0.7297, 0.8614], ["O", 0.0952, 0.5267, 0.4277], ["O", 0.425, 0.9824, 0.3023], ["O", 0.8718, 0.8861, 0.9955], ["O", 0.0908, 0.8381, 0.0176], ["O", 0.2696, 0.2093, 0.6448], ["O", 0.3317, 0.4838, 0.8928], ["Si", 0.7556, 0.3183, 0.5324], ["Si", 0.3621, 0.7758, 0.9784], ["Si", 0.743, 0.9219, 0.9758], ["O", 0.6366, 0.4736, 0.9181], ["O", 0.1867, 0.0917, 0.9663], ["O", 0.6741, 0.4924, 0.2751], ["O", 0.399, 0.101, 0.9351], ["O", 0.5854, 0.2125, 0.9689], ["O", 0.6066, 0.0844, 0.2932], ["Sc", 0.503, 0.4388, 0.8451], ["Si", 0.9874, 0.9093, 0.0596], ["Si", 0.0714, 0.6532, 0.3755], ["Si", 0.1395, 0.4006, 0.3932], ["O", 0.2741, 0.3924, 0.4151], ["O", 0.6031, 0.6381, 0.1211], ["O", 0.9936, 0.0639, 0.3084], ["O", 0.152, 0.6661, 0.719], ["O", 0.4584, 0.2447, 0.352], ["O", 0.1554, 0.1844, 0.1584], ["O", 0.9657, 0.4391, 0.6522], ["O", 0.7597, 0.4453, 0.5856], ["O", 0.0541, 0.8941, 0.4079], ["O", 0.7448, 0.3291, 0.4011], ["O", 0.532, 0.3171, 0.7506], ["Si", 0.8459, 0.5084, 0.6653], ["Sc", 0.2574, 0.8223, 0.7283], ["Sc", 0.2672, 0.0464, 0.6152], ["Si", 0.3306, 0.2863, 0.3453], ["O", 0.064, 0.3298, 0.48], ["O", 0.3274, 0.9084, 0.9822], ["O", 0.6695, 0.8468, 0.0615], ["O", 0.6913, 0.8947, 0.8543], ["O", 0.2389, 0.1935, 0.3708], ["O", 0.849, 0.5029, 0.9895], ["O", 0.7071, 0.6736, 0.9343], ["Si", 0.4813, 0.678, 0.6578], ["Sc", 0.1586, 0.0701, 0.3105], ["O", 0.2296, 0.9161, 0.2543], ["O", 0.3742, 0.795, 0.3971], ["Sc", 0.8887, 0.3517, 0.0438], ["Si", 0.544, 0.9893, 0.3648], ["Si", 0.2828, 0.3687, 0.9428], ["Si", 0.504, 0.752, 0.4101], ["O", 0.6596, 0.2454, 0.588], ["O", 0.6242, 0.929, 0.6495], ["O", 0.0699, 0.2598, 0.6877], ["O", 0.8371, 0.3581, 0.2002]]}, "structure_after_r2scan": {"lattice_angstrom": [[12.107, 0.343, -0.042], [0.343, 11.891, -0.122], [-0.042, -0.122, 12.068]], "sites_fractional": [["O", 0.4611, 0.572, 0.7231], ["Si", 0.0035, 0.3088, 0.5789], ["O", 0.0134, 0.0418, 0.0643], ["Si", 0.2045, 0.2982, 0.7004], ["Si", 0.2973, 0.0121, 0.9164], ["O", 0.6402, 0.2744, 0.2136], ["O", 0.9054, 0.6187, 0.6136], ["Si", 0.5488, 0.1869, 0.2401], ["Sc", 0.1797, 0.789, 0.1603], ["O", 0.7141, 0.0579, 0.9919], ["O", 0.8074, 0.5301, 0.7833], ["O", 0.9401, 0.8331, 0.6045], ["O", 0.1415, 0.9003, 0.6259], ["O", 0.492, 0.7446, 0.972], ["Si", 0.6191, 0.2214, 0.7062], ["O", 0.742, 0.6936, 0.2777], ["O", 0.5351, 0.6539, 0.332], ["Si", 0.6992, 0.1795, 0.9315], ["O", 0.9959, 0.8786, 0.2001], ["O", 0.7608, 0.7559, 0.7022], ["O", 0.4774, 0.1554, 0.1304], ["Si", 0.3156, 0.9246, 0.3637], ["O", 0.2369, 0.9957, 0.4514], ["Si", 0.6163, 0.7275, 0.0228], ["O", 0.1128, 0.3863, 0.2544], ["O", 0.1882, 0.389, 0.0407], ["Si", 0.7274, 0.3596, 0.2689], ["Sc", 0.0878, 0.5609, 0.6132], ["O", 0.2107, 0.3043, 0.8352], ["Si", 0.9568, 0.9398, 0.3185], ["O", 0.9415, 0.6816, 0.3594], ["Sc", 0.2922, 0.5789, 0.7642], ["Si", 0.0578, 0.8434, 0.5418], ["O", 0.7789, 0.264, 0.9855], ["O", 0.2053, 0.4348, 0.6644], ["Si", 0.6572, 0.8385, 0.7419], ["O", 0.1467, 0.6853, 0.2809], ["O", 0.3359, 0.7327, 0.6674], ["O", 0.4165, 0.9639, 0.6044], ["O", 0.5674, 0.0567, 0.4871], ["Si", 0.0882, 0.1439, 0.0318], ["O", 0.3158, 0.3234, 0.2026], ["Si", 0.8432, 0.7458, 0.6011], ["O", 0.8892, 0.2561, 0.5486], ["Si", 0.5349, 0.0172, 0.6092], ["O", 0.5319, 0.1249, 0.691], ["Si", 0.6379, 0.6169, 0.2511], ["Si", 0.8224, 0.7536, 0.3613], ["O", 0.2688, 0.9729, 0.7896], ["O", 0.313, 0.7167, 0.0984], ["O", 0.5122, 0.7058, 0.5408], ["O", 0.7116, 0.1769, 0.7967], ["Si", 0.1906, 0.3238, 0.1578], ["Si", 0.4588, 0.1816, 0.0011], ["O", 0.1004, 0.7113, 0.5072], ["O", 0.3733, 0.2882, 0.9855], ["O", 0.7761, 0.7461, 0.4865], ["O", 0.8376, 0.8868, 0.3385], ["O", 0.5762, 0.859, 0.389], ["Si", 0.7545, 0.5422, 0.9111], ["O", 0.0182, 0.2507, 0.9916], ["O", 0.547, 0.768, 0.7482], ["O", 0.2977, 0.7134, 0.8768], ["O", 0.0966, 0.528, 0.4278], ["O", 0.4177, 0.9992, 0.3317], ["O", 0.8672, 0.8929, 0.0094], ["O", 0.0882, 0.8287, 0.0214], ["O", 0.2854, 0.201, 0.6472], ["O", 0.3341, 0.4707, 0.8859], ["Si", 0.7649, 0.3145, 0.5269], ["Si", 0.3589, 0.7647, 0.9865], ["Si", 0.7372, 0.924, 0.9801], ["O", 0.6433, 0.4751, 0.9124], ["O", 0.1923, 0.0907, 0.9604], ["O", 0.6681, 0.486, 0.2677], ["O", 0.4095, 0.0787, 0.9308], ["O", 0.57, 0.2226, 0.9487], ["O", 0.6068, 0.0675, 0.2817], ["Sc", 0.5097, 0.449, 0.8392], ["Si", 0.9874, 0.9093, 0.0654], ["Si", 0.0722, 0.6577, 0.3803], ["Si", 0.1442, 0.4019, 0.3854], ["O", 0.2781, 0.3918, 0.4044], ["O", 0.6051, 0.6442, 0.1251], ["O", 0.9856, 0.0688, 0.3159], ["O", 0.1427, 0.6573, 0.726], ["O", 0.465, 0.2444, 0.3365], ["O", 0.1506, 0.1909, 0.1496], ["O", 0.9721, 0.432, 0.6451], ["O", 0.7663, 0.4429, 0.5825], ["O", 0.0369, 0.8925, 0.42], ["O", 0.7387, 0.3245, 0.3988], ["O", 0.5485, 0.3347, 0.7366], ["Si", 0.851, 0.5043, 0.6626], ["Sc", 0.2176, 0.8123, 0.7566], ["Sc", 0.27, 0.036, 0.6185], ["Si", 0.3356, 0.284, 0.3304], ["O", 0.0727, 0.3272, 0.4669], ["O", 0.3195, 0.8993, 0.9881], ["O", 0.6615, 0.8502, 0.059], ["O", 0.6979, 0.8948, 0.8549], ["O", 0.248, 0.1922, 0.3543], ["O", 0.8512, 0.5006, 0.9922], ["O", 0.7075, 0.6733, 0.935], ["Si", 0.4677, 0.6974, 0.6669], ["Sc", 0.1493, 0.0806, 0.306], ["O", 0.2308, 0.927, 0.2553], ["O", 0.3683, 0.8005, 0.3963], ["Sc", 0.889, 0.3496, 0.0513], ["Si", 0.5459, 0.9933, 0.3713], ["Si", 0.2728, 0.3645, 0.9365], ["Si", 0.4975, 0.7551, 0.4164], ["O", 0.682, 0.2399, 0.5901], ["O", 0.6354, 0.9307, 0.6482], ["O", 0.0821, 0.2479, 0.6683], ["O", 0.843, 0.3533, 0.2081]]}, "run_times": ["r²SCAN and HSE06 on the channel's crystal in our DFT code (4 atoms): 11 s on 16 vCPUs (Intel Xeon).", "melt, quench and vibrations of the glass with PET-MAD, 6 runs (116 atoms): 1,742 to 3,213 s each on 4 vCPUs (AMD EPYC, Intel Xeon).", "r²SCAN relaxation of the glass in our DFT code, 6 runs (116 atoms): 104 to 599 s each on 16 vCPUs (AMD EPYC, Intel Xeon).", "levels of the glass in our DFT code, once with HSE06 and twice with dielectric-dependent PBE0, 6 runs (116 atoms): 260 to 508 s each on 16 vCPUs (AMD EPYC, Intel Xeon).", "melt and quench of the insulator on the channel with PET-MAD, 10 runs (293 atoms): 1,412 to 2,044 s each on 16 vCPUs (AMD EPYC).", "r²SCAN relaxation of the stack in our DFT code, 10 runs (383 atoms): 265 to 794 s each on 16 vCPUs (AMD EPYC, Intel Xeon)."]}